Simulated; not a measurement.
{"formula": "KTlNiF6", "space_group": "P-31c", "property": "Bader charges", "method": {"name": "r²SCAN+U (U = 2.4 eV on Ni), with Bader's analysis of the density", "program": "our DFT code", "known_error": "In our tests on over 100 crystals, our DFT code's and VASP's mean charges of an element differed by 0.01 e in the median, and by about 0.3 e at most, in perchlorates, where our DFT code's match a calculation with all the electrons."}, "notes": ["A Bader charge is not an oxidation state: in a salt it's usually smaller, and in an alloy it also counts how the atoms share the space.", "Our own script averages the atoms' charges, and gives any maximum of the density on a bond between two like atoms of a non-metal or metalloid to those atoms.", "The values leave out spin–orbit coupling.", "The remaining notes are on the crystal's structure and ground state.", "In our tests on five chlorides and bromides, the gap in r²SCAN with a U was up to 1.5 eV too narrow. We have tested no fluoride, whose gap may be several eV too narrow.", "r²SCAN+U can choose the wrong magnetic order, or give one to a crystal that really has none."], "caution": "The crystal's structure or ground state is in some doubt; see the notes after the results.", "structure": {"cell": {"a": 5.591, "c": 11.171}, "sites": [["K", "2b", 0, 0, 0], ["Tl", "2c", "1/3", "2/3", 0.25], ["Ni", "2d", "2/3", "1/3", 0.25], ["F", "12i", 0.0226, 0.3811, 0.6497]], "relaxed_in": "r²SCAN+U (U = 2.4 eV on Ni)", "starting_structure": "a calculated one from the Alexandria database"}, "values": {"mean_charges_e": {"K": 0.92, "Tl": 1.92, "Ni": 1.49, "F": -0.72}, "mean_basin_volumes_Å3": {"K": 20.8, "Tl": 15.7, "Ni": 8.8, "F": 16.6}}, "ground_state": {"method": "r²SCAN+U", "program": "our DFT code", "energy_above_hull_meV_per_atom": 38, "magnetic_order": "ferromagnetic", "kind_of_order_is_decided_in_this_method": false}, "notes_on_the_results": {"notes": ["The basins leave out 4% of the cell, where the density is under 0.001 electrons per bohr³.", "The remaining notes are on the crystal's structure and ground state.", "The magnetic order is undecided, since the lowest states are too close to rank with confidence."]}, "run_times": {"this_property": ["Our DFT code, r²SCAN+U single point with Bader charges (18 atoms, 196 k-points, spin-polarised): 24 s on 16 vCPUs (AMD EPYC)."]}}